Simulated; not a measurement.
{"formula": "CaRhPt2B", "space_group": "P4/mmm", "property": "optical response and colour of a metal", "method": {"name": "r²SCAN", "program": "dft", "known_error": "In our tests on 21 metals, its reflectance near 633 nm missed the measured one by 4 percentage points in the median, but by 19 to 28 in copper, TiN and AuAl₂, and in an earlier test by 38 in VN."}, "notes": ["The spectrum is that of independent particles, without local fields or spin–orbit coupling. The free electrons' damping isn't calculated, but taken as 0.1 eV. The transitions between bands are smeared by 0.1 eV, and their lifetimes, which would smooth peaks and dips, are left out.", "A reflectance is a flat surface's at normal incidence, and the colour is that of its mirror reflection in daylight. They and ε are means over polarisations. The film is free-standing and has that mean ε, and the sunlight is AM1.5G. The sphere is far smaller than the wavelength, and a value for a range is a mean over photon energy.", "The lowest plasmon is taken as the first energy at which ε₁ rises through zero with an ε₂ under 2, or under 5 if that zero is sharp. The strongest peak of energy loss can lie far higher. Over 8 eV ε₁ often grazes zero, so the plasmon can be many eV wide, and another zero could have counted. Its energy hasn't been tested against measurement."], "values": {"unscreened_plasma_energy_of_free_electrons_eV": 2.16, "least_unscreened_plasma_energy_over_polarisations_eV": 1.79, "polarisation_of_plasmon_and_onset": "along c", "lowest_plasmon_eV": 13.72, "interband_onset_eV": null, "reflectance_percent": {"450 nm": 60, "550 nm": 61, "633 nm": 59, "650 nm": 59}, "permittivity_at_633_nm": {"ε1": 1.8, "ε2": 31}, "interband_ε2": {"0.5 eV": 20, "0.75 eV": 26, "1 eV": 33, "1.25 eV": 36, "1.5 eV": 36, "2 eV": 30, "3 eV": 10, "5 eV": 5.3}, "colour_CIELAB": {"L*": 83, "a*": -3, "b*": 1, "C*": 4}, "sunlight_absorbed_by_an_opaque_piece_percent": 42, "daylight_through_a_10_nm_film_percent": 15, "width_of_hyperbolic_range_eV": 0.0, "absorption_of_a_small_sphere_in_water_um2_per_um3": {"400 to 700 nm": 15, "700 to 1350 nm": 3.1}, "mean_interband_ε2_from_800_to_2500_nm": 31}, "structure": {"cell": {"a": 4.244, "c": 4.199}, "sites": [["Ca", "1a", 0, 0, 0], ["Rh", "1c", 0.5, 0.5, 0], ["Pt", "2e", 0, 0.5, 0.5], ["B", "1d", 0.5, 0.5, 0.5]], "relaxed_in": "r²SCAN", "starting_structure": "a calculated one from the Alexandria database"}, "ground_state": {"method": "r²SCAN", "program": "dft", "energy_above_hull_meV_per_atom": 90, "magnetic_order": "none"}, "notes_on_the_results": {"notes": ["The free electrons' plasma energy is 2.16 eV (1.8 across c and 2.8 along c). The plasmon is given for light polarised along c, where the crystal conducts best. That polarisation's ε₁ first rises through zero at 0.37 eV, but with an ε₂ of 22 that is too damped to count as a plasmon. The lowest zero that is sharp, or has little loss, is the plasmon at 13.72 eV.", "Up to 8 eV, the mean ε₂ of the transitions between bands has local peaks of 37 at 1.4 eV and 7.0 at 6.4 eV. For light polarised along c, the ε₂ of the transitions between bands is already over 1 at 0.3 eV, the lowest energy that is looked at, so no onset is given. A clear window, in which it stays under 1 just above the plasmon, is looked for only where the plasmon lies under 5 eV.", "At 633 nm, depending on the polarisation, it reflects 60% across c and 57% along c, a contrast of 3 points.", "Between 0.5 and 5 eV, a small sphere of it in water absorbs with its most prominent peak at 4.68 eV, where its cross-section for each volume is 63 μm² per μm³ and ε is −0.34 + 6.0i for the polarisation that absorbs most. The sphere's plasmon needs ε₁ near −3.5 and a small ε₂.", "From 4.60 eV to 5.02 eV, ε₁ is negative for one polarisation and positive for another, and that is the widest of several such stretches. But to count as hyperbolic it has to be larger in size than ε₂ in both, and no such range is 0.05 eV wide. Within that stretch it comes nearest at 4.84 eV, where ε is 0.99 + 5.2i across c and −0.52 + 5.5i along c.", "The remaining notes are on the crystal's structure and ground state.", "Spin–orbit coupling takes the ground state's density of states at the Fermi level from 0.09 to 0.07 per eV per atom."]}, "run_times": {"this_property": ["r²SCAN single point with independent-particle optics (5 atoms, 700 k-points, 175-point k-mesh for the optics, 79 bands, k·p interpolation between the k-points): 47 s on 4 vCPUs (Intel Xeon)."]}}